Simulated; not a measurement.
{"formula": "Bi3MnO6", "space_group": "Cmc2_1", "property": "spontaneous polarisation and its reversal", "method": {"name": "r²SCAN+U (U = 1.7 eV on Mn), by the Berry phase along a path from a relaxed non-polar structure, at 0 K", "program": "The DFT code, with our own scripts for that structure, the path, the branch and the barrier", "known_error": "In our tests on 22 ferroelectric phases, the polarisation at 0 K was typically 28% from the one measured at finite temperature and usually too high, by half or more in all five with barriers under 5 meV per atom. At worst it was 6.6 times the measured one in SrBi₂Ta₂O₉ and 3.5 times in Sn₂P₂S₆, or 1.9 and 2.3 times other published values, which we took up only after seeing those misses. No measurement tests the barrier or the field."}, "notes": ["The polarisation is the change from the reference, a non-polar structure halfway to the reversed crystal, on the one branch that the Berry phase follows over 10 points of a path from there to the crystal, which are interpolated and not relaxed. It is the charge that this route carries, and one that moves other atoms, or turns whole molecules, can give another size or the opposite sign.", "References were sought only in the crystal's primitive cell. An antipolar order that needs a larger cell wasn't tried, and could lie far lower, even below the crystal.", "Where a cation has a lone pair, as Pb, Bi and Sn can, r²SCAN can greatly overstate the polar distortion, as it did in PbTiO₃ and Sn₂P₂S₆.", "Spin–orbit coupling, which the path leaves out, may narrow the gap along it, and if it closes the gap the polarisation doesn't hold.", "The remaining notes are on the crystal's structure and ground state.", "In our tests on oxides, the gap in r²SCAN with a U missed measured ones by 0.5 eV on average, and was about as often too wide as too narrow.", "r²SCAN+U can choose the wrong magnetic order, or give one to a crystal that really has none."], "caution": "Some of these results are doubtful; see the notes after them.", "structure": {"cell": {"a": 9.626, "b": 11.362, "c": 5.462}, "sites": [["Bi", "4a", 0, 0.101, 0], ["Bi", "8b", 0.2073, 0.3711, 0.017], ["Mn", "4a", 0, 0.3746, 0.5066], ["O", "4a", 0, 0.2842, 0.7898], ["O", "4a", 0, 0.4724, 0.2079], ["O", "8b", 0.1408, 0.0238, 0.7382], ["O", "8b", 0.1666, 0.2852, 0.367]], "relaxed_in": "r²SCAN+U (U = 1.7 eV on Mn)", "starting_structure": "a calculated one from the Alexandria database"}, "values": {"spontaneous_polarisation_μC_per_cm2": 22.8, "switching_barrier_upper_bound_meV_per_atom": 36.0, "polar_well_depth_upper_bound_meV_per_atom": null, "ideal_switching_field_upper_bound_MV_per_cm": null, "its_components_along_the_axes_μC_per_cm2": {"c": 22.8}, "quanta_between_branches_μC_per_cm2": {"c": 29.3}, "shifts_along_the_polarisation_Å": {"Bi1": 0.04, "Bi2": 0.13, "Mn": 0.07, "O1": 0.37, "O2": -0.19, "O3": -0.03, "O4": -0.06}, "reference_band_gap_eV": 0.89, "reference_energy_above_the_crystal_meV_per_atom": null, "reference_structure": {"space_group": "P2_1/m", "cell": {"a": 6.918, "b": 5.554, "c": 7.669, "beta": 93.29}, "sites": [["Bi", "2e", 0.0988, 0.25, 0.3629], ["Bi", "2e", 0.6106, 0.25, 0.3844], ["Bi", "2e", 0.645, 0.25, 0.9038], ["Mn", "2e", 0.1502, 0.25, 0.8969], ["O", "2a", 0, 0, 0], ["O", "2e", 0.0462, 0.25, 0.6288], ["O", "4f", 0.3518, 0.0169, 0.3759], ["O", "4f", 0.3598, 0.0203, 0.8728]]}}, "ground_state": {"method": "r²SCAN+U", "program": "dft", "energy_above_hull_meV_per_atom": 75, "magnetic_order": "ferromagnetic", "kind_of_order_is_decided_in_this_method": false}, "notes_on_the_results": {"notes": ["Those differ slightly, which adds to the error of any difference between the runs, and can by itself fail a check.", "Relaxed with its symmetry held, the reference came out 19.1 meV per atom above the crystal. It is given with its own axes, origin and order of sites.", "The shifts of the crystal's sites run from the reference to the crystal, and are measured from the mean of the O atoms. The largest shift in any direction is 1.22 Å, of O.", "The path has a hump, 50% of the way from the crystal to the reference. It may be far smaller or absent on a better path, and another route could be easier. Without the hump, the barrier would be the reference's own height.", "The ideal field, which is too unsure to be given as a value, came out as at most 42.9 MV/cm, from the path's steepest slope of the energy against the polarisation, with the whole crystal turning over at once. Real crystals switch at far lower fields, by moving the walls between domains, if they don't break down first.", "The path has a gap at every point that was calculated.", "Another reference, in space group C2/c, lies 60.6 meV per atom above the crystal. Its unrelaxed path's barrier is 105 meV per atom. By that route the polarisation would be 6.5 μC/cm² along −c, since other atoms end in other places, and so more or less charge is carried across the crystal.", "Another reference, in space group Cmcm, lies 210 meV per atom above the crystal. It gives no polarisation, since it came out with no gap, or one under 0.15 eV, which in a magnet may be a failing of the calculation.", "With a U this crystal's electrons have several states, which weren't searched again in the reference. That could therefore lie lower, so its energy, the well's depth and the field aren't given as values. Where a reference slides back into the crystal, it is relaxed again from a symmetric filling of the orbitals, which can leave it tens of meV per atom too high.", "The remaining notes are on the crystal's structure and ground state.", "The magnetic order is undecided, since the lowest states are too close to rank with confidence.", "The gap depends on the order: in r²SCAN+U and on the same k-points, another state, with opposed spins and no net moment, has a gap that is 0.18 eV wider."]}, "run_times": {"this_property": ["r²SCAN+U relaxation, 6 runs (20 atoms, spin-polarised): from 31 s (72 k-points, 2 steps) to 83 s (120 k-points, 2 steps) on 16 vCPUs (Intel Xeon), summing to 5.7 min.", "r²SCAN+U single point, 3 runs (20 atoms, spin-polarised): from 38 s (288 k-points) to 45 s (128 k-points) on 16 vCPUs (Intel Xeon), summing to 2.1 min.", "r²SCAN+U single point with band energies, 4 runs (20 atoms, spin-polarised): from 57 s (128 k-points, bands at 36 k-points) to 2.2 min (144 k-points, bands at 153 k-points) on 16 vCPUs (Intel Xeon), summing to 6.0 min.", "r²SCAN+U single point with Berry-phase polarisation, 13 runs (20 atoms, 80 k-points, spin-polarised): 96 s to 3.8 min each on 16 vCPUs (Intel Xeon), summing to 31 min.", "r²SCAN+U single point with Berry-phase polarisation, 10 runs (20 atoms, 80 k-points, spin-polarised): 19 to 47 s each on 16 vCPUs (Intel Xeon), summing to 5.6 min.", "Together these used 13 vCPU-hours."]}}